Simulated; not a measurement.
{"formula": "CoPdSb4", "space_group": "P2/m", "property": "relaxed structure and formation energy", "method": {"name": "r²SCAN", "program": "dft", "known_error": "On compounds other than oxides and halides in our tests, it missed measured formation enthalpies by 0.06 eV per atom and volumes by 1.6% on average. Its competing phases and elements may have used one too. Put on one zero, their energies agreed within 0.13 meV per atom in nine of ten, but about one magnetic run in fifty ended in another state."}, "notes": ["A learned potential took the relaxation's first steps, and DFT finished it. No distortion of lower symmetry was looked for, except any that an order of spins or orbitals brings, so the crystal may be unstable against one.", "The values with spin–orbit coupling rest on a further run, with no atom moved. All the others leave it out.", "The hull is built from a list of measured and predicted phases of these elements, in the same method. Most of those were relaxed by a learned potential and then loosely by DFT, which in a few left the potential's cell as it was.", "In our tests the cohesive energies of 22 transition metals missed by 0.4 eV per atom on average, and a compound carries its elements' errors in proportion.", "The states at the Fermi level are averaged over about 0.1 eV.", "A label such as Sb1 counts that element's sites, in the structure's order.", "Our list of phases has no other structure of this formula, so none was compared.", "r²SCAN puts the magnetic metals Cr, Fe and Co too low in energy beside many of their compounds, so one that has been made can seem unstable, most of all where that element is among its competing phases. In our tests, the formation energies of CoSb, Co₂P, Zr₂Co, HfCo₂, FeGe, FeSi and Cr₃Si lay about 0.1 to 0.2 eV per atom above measured ones, but those of Pt's alloys with Cr or Fe (CrPt₃, FePt, FePt₃ and Fe₃Pt) lay about as far below."], "values": {"formation_energy_eV_per_atom": -0.23, "energy_above_hull_meV_per_atom": 8, "cohesive_energy_eV_per_atom": 3.4, "band_gap_eV": 0.0, "states_at_fermi_level_per_eV_per_atom": 0.25, "unenhanced_sommerfeld_coefficient_mJ_per_K2_per_mol_of_atoms": 0.6, "density_g_per_cm3": 8.21, "volume_Å3_per_atom": 21.99, "magnetic_order": "none", "formation_energy_with_spin_orbit_eV_per_atom": -0.228, "band_gap_with_spin_orbit_eV": 0.0, "states_at_fermi_level_with_spin_orbit_per_eV_per_atom": 0.25, "dimensions_of_bonding": 3, "is_polar": false, "nearest_neighbours_Å": {"Co–Sb": 2.48, "Pd–Sb": 2.69}, "neighbours": {"Co": "6 Sb (2 at 2.48 and 4 at 2.55 Å) [octahedron, angles 83 to 97°]", "Pd": "6 Sb at 2.69 Å [octahedron, angles 87 to 93°]", "Sb1": "1 Co at 2.48 Å, 2 Pd at 2.69 Å and 1 Sb at 2.87 Å", "Sb2": "2 Co at 2.55 Å, 1 Pd at 2.69 Å and 1 Sb at 2.89 Å"}, "shortest_distances_of_other_pairs_Å": {"Co–Co": 3.83, "Pd–Pd": 3.83}, "lowest_mixture_of_other_formulas": [{"formula": "CoSb3", "space_group": "Im-3", "share_of_atoms": 0.667, "formation_energy_eV_per_atom": -0.142, "structure_is_from": "the Materials Project"}, {"formula": "PdSb", "space_group": "P6_3/mmc", "share_of_atoms": 0.333, "formation_energy_eV_per_atom": -0.429, "structure_is_from": "the Materials Project"}], "energy_above_that_mixture_meV_per_atom": 8}, "structure": {"cell": {"a": 5.328, "b": 3.831, "c": 6.463, "beta": 89.9}, "sites": [["Co", "1a", 0, 0, 0], ["Pd", "1h", 0.5, 0.5, 0.5], ["Sb", "2m", 0.1966, 0, 0.6516], ["Sb", "2n", 0.2762, 0.5, 0.1264]], "relaxed_in": "r²SCAN", "before_relaxation": {"source": "a calculated one, made by putting other elements into a structure from the Materials Project or the Crystallography Open Database and relaxing it with the learned potential PET-OMat", "space_group": "P2/m", "cell": {"a": 5.522, "b": 3.727, "c": 6.513, "beta": 90.15}, "sites": [["Co", "1a", 0, 0, 0], ["Pd", "1h", 0.5, 0.5, 0.5], ["Sb", "2m", 0.1924, 0, 0.6522], ["Sb", "2n", 0.2811, 0.5, 0.127]]}}, "notes_on_the_results": {"notes": ["The formation energy is relative to ferromagnetic fcc Co (lower in r²SCAN than its usual form), fcc Pd (ferromagnetic in r²SCAN, unlike the real metal; the moments lower that metal by about 10 meV per Pd atom) and rhombohedral Sb.", "No lower state came from starting with parallel or opposed spins."]}, "run_times": {"relaxation_and_ground_state": ["The learned potential PET-OMat, first guess at the structure, which DFT may not use (6 atoms): 12 s on 4 vCPUs (Intel Xeon).", "r²SCAN single point, 8 runs (6 atoms): from 12 s (240 k-points, light settings) to 30 s (640 k-points) on 4 vCPUs (AMD EPYC), summing to 2.4 min.", "r²SCAN single point, 4 runs (12 atoms, spin-polarised, light settings): from 11 s (120 k-points) to 25 s (144 k-points) on 16 vCPUs, summing to 63 s.", "r²SCAN relaxation (6 atoms, 280 k-points, 8 steps): 14 s on 16 vCPUs (AMD EPYC).", "r²SCAN single point with band energies (6 atoms, 300 k-points, bands at 452 k-points): 13 s on 16 vCPUs (AMD EPYC).", "r²SCAN single point with density of states (6 atoms, 168 k-points, 1,344-point k-mesh for the density of states): 9 s on 16 vCPUs (AMD EPYC).", "r²SCAN+SOC single point with density of states (6 atoms, 168 k-points, 1,344-point k-mesh for the density of states): 34 s on 16 vCPUs (AMD EPYC).", "Together these used 46 vCPU-minutes."]}}